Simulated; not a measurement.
{"formula": "Hf6ZnIn2", "space_group": "P-62m", "property": "orbital make-up of the electronic states", "method": {"name": "r²SCAN, with Löwdin's projections of the states", "program": "our DFT code", "known_error": "In our tests on 61 crystals, our DFT code and VASP agreed within 0.05 eV on a centre and 1 point on a share nine times in ten, but another choice of orbitals often changes a share by 10 to 60% of itself, and typically moves a centre by 0.1 eV, or by 0.3 for an early metal's d and 0.7 for a metal's p."}, "notes": ["Our DFT code projects the states on free atoms' orbitals, made orthogonal by Löwdin's method, and our own script averages over energy, so counts and shares are approximate.", "A shell's centre is the mean energy of the middle 80% of its filled states, over all its element's atoms, and its marks are the means around their 10% and 90% points. Its count includes its share of the bonds, so a formally empty shell has one too.", "In our tests against measurement (in arXiv:1505.05245 and arXiv:2007.11150), r²SCAN put the d states of Zn and Cd 1.6 to 3.2 eV too high.", "Energies are from the Fermi level, and states are counted down to −17 eV. A shell may have gaps between its marks, so its centre is a mean and needn't be a level. Weight in a distant band can pull a mark far out, and the centre too.", "Densities of states are of both spins, and are converged to about 5%, except beside narrow peaks and in dips. Those at the Fermi level are averaged over about 0.1 eV, so beside a steep edge they take in its tail.", "The rest of the states lies in shells that aren't named, such as most elements' outer s, or in no orbital, as between the atoms. Most metals' empty p shells aren't projected on, so their neighbours' counts and shares take in part of that weight.", "These states are calculated without spin–orbit coupling, which would split Hf 5d and In 5p."], "values": {"filled_shells": {"Hf 5d": {"electrons_per_atom": 3.1, "centre_eV": -1.48, "lower_mark_eV": -4.6, "upper_mark_eV": -0.3}, "Zn 3d": {"electrons_per_atom": 9.9, "centre_eV": -7.43, "lower_mark_eV": -7.5, "upper_mark_eV": -7.3}, "In 5s": {"electrons_per_atom": 1.1, "centre_eV": -6.12, "lower_mark_eV": -7.9, "upper_mark_eV": -2.6}, "In 5p": {"electrons_per_atom": 2.5, "centre_eV": -2.45, "lower_mark_eV": -5.4, "upper_mark_eV": -0.7}}, "states_at_the_fermi_level_per_eV_per_atom": 0.74, "mean_states_per_eV_per_atom_in_ranges_from_the_fermi_level": {"−1.5 to 0 eV": 1.06, "−0.3 to 0 eV": 0.9, "0 to 0.3 eV": 0.68, "0 to 1.5 eV": 0.7}, "shares_at_the_fermi_level_percent": {"Hf 5d": 85, "In 5p": 6, "In 5s": 1, "Zn 3d": 1, "the rest": 8}, "states_at_the_fermi_level_per_eV_per_atom_of_its_element": {"Hf 5d": 0.95, "Zn 3d": 0.045, "In 5s": 0.024, "In 5p": 0.19}}, "structure": {"cell": {"a": 8.002, "c": 3.446}, "sites": [["Hf", "3f", 0.3867, 0, 0], ["Hf", "3g", 0.7402, 0, 0.5], ["Zn", "1a", 0, 0, 0], ["In", "2d", "1/3", "2/3", 0.5]], "relaxed_in": "r²SCAN", "starting_structure": "a calculated one from the Alexandria database"}, "ground_state": {"method": "r²SCAN", "program": "our DFT code", "energy_above_hull_meV_per_atom": 40, "magnetic_order": "none"}, "notes_on_the_results": {"notes": ["Within 1.5 eV of the Fermi level the density of states, per eV and atom and averaged over about 0.1 eV, is highest (1.42) at −0.35 eV. It stays above half of that from −1.58 to +0.13 eV, which reaches beyond those 1.5 eV. Within 1.5 eV of the Fermi level it is lowest (0.49) at +1.40 eV."]}, "run_times": {"this_property": ["Our DFT code, r²SCAN single point with density of states (9 atoms, 250 k-points, 1,900-point k-mesh for the density of states): 59 s on 16 vCPUs (Intel Xeon)."]}}